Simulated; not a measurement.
{"formula": "Tl3Al7S12", "space_group": "P2_1", "property": "elastic stiffness", "method": {"name": "r²SCAN, from the stresses under strains of about 1% with the atoms relaxed, at 0 K", "program": "dft", "known_error": "In our tests of r²SCAN on semiconductors and insulators without moments, the bulk modulus was typically 6% from the measured one (167 crystals), and the shear modulus 4%, mostly too high (57)."}, "notes": ["The constants are the independent ones, in Voigt's notation, with x along a and y in the plane of a and b.", "The first three moduli are a polycrystal's, as Hill's means of Reuss's and Voigt's bounds, and they give the sound speeds and the Debye temperature. The hydrostatic bulk modulus is a single crystal's, in the limit of zero pressure. The minimum conductivity is Cahill's estimate of what vibrations alone would carry in the same solid fully disordered, at high temperature, and isn't the crystal's.", "An elastically stable crystal can still have unstable vibrations.", "The values leave out spin–orbit coupling.", "The remaining notes are on the crystal's structure and ground state.", "The gap in r²SCAN is typically 20 to 30% too narrow, by our tests.", "With spin–orbit coupling a gap in r²SCAN is usually too narrow, so it needn't be nearer the real one than the gap without."], "caution": "The crystal's structure or ground state is in some doubt; see the notes after the results.", "values": {"bulk_modulus_GPa": 25.0, "shear_modulus_GPa": 15.2, "young_modulus_GPa": 38.0, "poisson_ratio": 0.25, "elastically_stable": true, "elastic_constants_GPa": {"C11": 47.8, "C12": 13.4, "C13": 13.1, "C22": 45.5, "C23": 17.4, "C33": 44.5, "C44": 17.1, "C55": 11.7, "C66": 17.5, "C15": 0.7, "C25": -0.8, "C35": 3.1, "C46": 0.1}, "density_g_per_cm3": 3.61, "hydrostatic_bulk_modulus_GPa": 25.0, "bulk_modulus_bounds_GPa": [25.0, 25.0], "shear_modulus_bounds_GPa": [15.0, 15.5], "universal_anisotropy_index": 0.19, "bulk_over_shear_modulus": 1.64, "young_moduli_along_x_y_z_GPa": [42.2, 36.8, 35.5], "linear_compressibilities_along_x_y_z_per_TPa": [13.7, 12.6, 13.8], "longitudinal_sound_speed_km_per_s": 3.55, "transverse_sound_speed_km_per_s": 2.06, "mean_sound_speed_km_per_s": 2.28, "debye_temperature_K": 233, "minimum_lattice_thermal_conductivity_W_per_m_K": 0.5}, "structure": {"cell": {"a": 9.133, "b": 12.47, "c": 9.648, "beta": 96.08}, "sites": [["Tl", "2a", 0.0377, 0, 0.0213], ["Tl", "2a", 0.1213, 0.7761, 0.2692], ["Tl", "2a", 0.3811, 0.2734, 0.6659], ["Al", "2a", 0.0197, 0.2867, 0.3001], ["Al", "2a", 0.0317, 0.033, 0.4708], ["Al", "2a", 0.2887, 0.5139, 0.3072], ["Al", "2a", 0.3047, 0.6205, 0.6791], ["Al", "2a", 0.3326, 0.9203, 0.6744], ["Al", "2a", 0.3696, 0.2617, 0.1404], ["Al", "2a", 0.4795, 0.5149, 0.0206], ["S", "2a", 0.0493, 0.4689, 0.3261], ["S", "2a", 0.0723, 0.209, 0.5067], ["S", "2a", 0.1244, 0.2412, 0.1097], ["S", "2a", 0.1385, 0.4932, 0.7068], ["S", "2a", 0.2256, 0.7763, 0.7723], ["S", "2a", 0.2469, 0.9528, 0.4535], ["S", "2a", 0.2713, 0.5796, 0.0921], ["S", "2a", 0.328, 0.0574, 0.8223], ["S", "2a", 0.3555, 0.6443, 0.4581], ["S", "2a", 0.4283, 0.3614, 0.3419], ["S", "2a", 0.4706, 0.3403, 0.9686], ["S", "2a", 0.4735, 0.0937, 0.1879]], "relaxed_in": "r²SCAN", "starting_structure": "a calculated one from the Materials Project"}, "ground_state": {"method": "r²SCAN", "program": "dft", "energy_above_hull_meV_per_atom": 0, "magnetic_order": "none"}, "notes_on_the_results": {"notes": ["The remaining notes are on the crystal's structure and ground state.", "The ground state's band edges weren't searched for again with spin–orbit coupling, so its gap with that may be too wide."]}, "run_times": {"this_property": ["r²SCAN relaxation in a fixed cell for the elastic constants, 9 runs (44 atoms, 24 k-points): from 26 s (1 step) to 2.1 min (6 steps) on 16 vCPUs (AMD EPYC), summing to 12 min."]}}